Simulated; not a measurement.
{"film": "amorphous In–Ga oxide (In:Ga = 3:1)", "defect": "none", "method": "Plane-wave PAW DFT in VASP 6.6.1, with the potentials In_d, Ga_d_GW, Zn, O and H, at 450 eV, in a periodic amorphous cell of about 72 metal atoms, made self-consistent at the one k-point (¼, ¼, ¼). Each run begins with a rough one in PBEsol, which in a charged cell gives a BRMIX warning, as it starts from neutral atoms. Every run is a single point at a structure that r²SCAN relaxed in our DFT code, in a cell that a learned potential had quenched. The O K edge is the absorption of X-rays by one O's 1s electron, in the dipole approximation, as the mean of three polarisations. The cell is made self-consistent, without spin, with a whole 1s electron or half of one taken from that O and from the cell, in the meta-GGA r²SCAN or LAK. With that density held, the empty levels are found at four special k-points. A line's energy is its level, plus the cost in total energy of the whole hole in the same functional, plus one constant for each method, which puts crystalline ZnO's highest peak at 537.6 eV, the median of seven published spectra, which span 1.1 eV. Lines are Gaussians, 1 eV wide at half height, and there are no vibrations or excitations of a second electron. Everything is for 528 to 548 eV. The edge is where the cross-section first reaches 0.25 Mb, the mean energy is weighted by it, and a peak is a maximum that stands out by 3% of the highest. An initial-state shift is the depth of r²SCAN's 1s level with no hole, less the mean in the perfect cell. The O were drawn at random. In, Ga and Zn count as bonded to O within 2.65, 2.35 and 2.5 Å, and to H within 2.45, 2.2 and 2.25, and H to O within 1.3.", "film's_making": "The film is modelled by 8 cubic, periodic and stoichiometric cells of 180 atoms, with no surface and no hydrogen of their own. A learned potential cooled each from a melt, at 10 K/ps from 1,900 to 700 K, at no pressure. r²SCAN relaxed the cells to zero pressure, though a cube keeps a shear stress of about 1 GPa, and aged them: it put a vacancy (neutral, and +2) or a proton at each O, or a hydride beside each metal atom, relaxed, undid that and relaxed again, and kept any form that was over 0.04 eV lower with no O–O or metal–metal bond. A wider search can still find lower ones. A sputtered or ALD film isn't made so, and its structure may differ.", "known_errors": "At three sites in r²SCAN with a whole hole, a 3×3×3 mesh in place of the four k-points changed the cross-section by 1% on average, and moved the edge and peaks by at most 0.1 eV, though a faint peak can come or go. No larger cell was tried, and no second code has repeated a spectrum.", "lab_check": "Six measured peaks of crystalline β-Ga₂O₃, In₂O₃ and Mg(OH)₂ were compared with our nearest ones. On the scale that we had fixed beforehand, from the highest peaks of ZnO and MgO, r²SCAN's with a whole hole were 1.0 eV off on average, or 30% of the peaks' spacing, which misses our bar of 15%. That matched different peaks of MgO, so after seeing the spectra we set the scale here on ZnO alone. On it the miss is 0.5 eV (15%) with a whole hole in either functional, which is no fresh test. Half a hole does as well on the oxides, but gives no separate first peak in the hydroxide. The heights weren't checked, and we found no measured spectrum of a film like these or of a defect.", "series": "O K edges: perfect cells of amorphous In–Ga oxide (In:Ga = 3:1)", "cell": {"name": "cell 7", "atoms": "In54 Ga18 O108", "side_Å": 13.26, "film's_density_g/cm³": 6.51}, "atoms": [{"O": "atom 138", "neighbours_(and_how_many_O_each_metal_has)": "Ga at 1.94 Å (5 O), In at 2.05 Å (6 O), In at 2.09 Å (6 O)", "initial-state_shift_in_r²SCAN_eV": -0.31, "cross-section_in_Mb_at_every_0.5_eV_from_528_eV": {"r²SCAN, whole hole": "0.00 0.00 0.00 0.00 0.01 0.03 0.09 0.22 0.43 0.68 0.85 0.91 0.87 0.76 0.62 0.53 0.51 0.50 0.55 0.62 0.61 0.51 0.51 0.60 0.77 0.95 1.00 0.80 0.58 0.47 0.38 0.31 0.27 0.27 0.28 0.29 0.30 0.31 0.30 0.32 0.33"}, "peaks_in_eV_(and_Mb)": {"r²SCAN, whole hole": "533.6 (0.91), 537.7 (0.63), 540.8 (1.01)", "r²SCAN, half a hole": "534.0 (0.98), 537.5 (0.69), 540.9 (1.33)", "LAK, whole hole": "533.6 (0.88), 537.7 (0.62), 540.9 (0.96)"}, "edge_eV": {"r²SCAN, whole hole": 531.58, "r²SCAN, half a hole": 531.49, "LAK, whole hole": 531.53}, "mean_energy_eV": {"r²SCAN, whole hole": 538.57, "r²SCAN, half a hole": 538.79, "LAK, whole hole": 538.56}}, {"O": "atom 164", "neighbours_(and_how_many_O_each_metal_has)": "In at 2.03 Å (6 O), In at 2.09 Å (5 O), In at 2.16 Å (6 O)", "initial-state_shift_in_r²SCAN_eV": 0.02, "cross-section_in_Mb_at_every_0.5_eV_from_528_eV": {"r²SCAN, whole hole": "0.00 0.00 0.00 0.00 0.03 0.09 0.20 0.35 0.57 0.89 1.12 1.03 0.79 0.70 0.60 0.44 0.45 0.55 0.67 0.73 0.75 0.67 0.54 0.43 0.37 0.34 0.38 0.42 0.43 0.44 0.40 0.38 0.40 0.38 0.31 0.31 0.32 0.30 0.31 0.32 0.31"}, "peaks_in_eV_(and_Mb)": {"r²SCAN, whole hole": "533.1 (1.13), 537.9 (0.75), 542.4 (0.44)", "r²SCAN, half a hole": "533.2 (1.11), 537.9 (0.92), 542.2 (0.57)", "LAK, whole hole": "533.1 (1.12), 537.9 (0.73), 542.6 (0.43)"}, "edge_eV": {"r²SCAN, whole hole": 531.2, "r²SCAN, half a hole": 531.12, "LAK, whole hole": 531.18}, "mean_energy_eV": {"r²SCAN, whole hole": 538.06, "r²SCAN, half a hole": 538.14, "LAK, whole hole": 538.02}}, {"O": "atom 88", "neighbours_(and_how_many_O_each_metal_has)": "Ga at 1.86 Å (4 O), In at 2.14 Å (6 O), In at 2.32 Å (6 O), In at 2.39 Å (6 O)", "initial-state_shift_in_r²SCAN_eV": -0.03, "cross-section_in_Mb_at_every_0.5_eV_from_528_eV": {"r²SCAN, whole hole": "0.00 0.00 0.00 0.00 0.00 0.01 0.03 0.07 0.17 0.36 0.63 0.99 1.32 1.27 0.86 0.53 0.49 0.67 0.80 0.83 0.85 0.86 0.84 0.73 0.58 0.48 0.48 0.47 0.40 0.33 0.29 0.28 0.26 0.24 0.22 0.24 0.26 0.27 0.29 0.31 0.31"}, "peaks_in_eV_(and_Mb)": {"r²SCAN, whole hole": "534.2 (1.36), 538.6 (0.86)", "r²SCAN, half a hole": "534.4 (1.34), 538.7 (1.17)", "LAK, whole hole": "534.2 (1.31), 538.6 (0.84)"}, "edge_eV": {"r²SCAN, whole hole": 532.24, "r²SCAN, half a hole": 532.21, "LAK, whole hole": 532.23}, "mean_energy_eV": {"r²SCAN, whole hole": 538.21, "r²SCAN, half a hole": 538.49, "LAK, whole hole": 538.22}}, {"O": "atom 101", "neighbours_(and_how_many_O_each_metal_has)": "Ga at 1.93 Å (4 O), In at 2.14 Å (4 O), Ga at 2.22 Å (5 O), In at 2.24 Å (5 O)", "initial-state_shift_in_r²SCAN_eV": 0.54, "cross-section_in_Mb_at_every_0.5_eV_from_528_eV": {"r²SCAN, whole hole": "0.00 0.00 0.00 0.00 0.00 0.00 0.02 0.06 0.18 0.40 0.68 0.93 1.09 1.13 0.96 0.74 0.72 0.85 0.89 0.82 0.71 0.69 0.74 0.72 0.67 0.64 0.53 0.44 0.40 0.36 0.33 0.33 0.32 0.30 0.26 0.24 0.25 0.25 0.25 0.25 0.26"}, "peaks_in_eV_(and_Mb)": {"r²SCAN, whole hole": "534.4 (1.14), 536.9 (0.89), 539.1 (0.75)", "r²SCAN, half a hole": "534.4 (1.08), 537.0 (1.03), 539.9 (0.97)", "LAK, whole hole": "534.3 (1.10), 536.8 (0.86), 539.1 (0.70)"}, "edge_eV": {"r²SCAN, whole hole": 532.2, "r²SCAN, half a hole": 532.08, "LAK, whole hole": 532.15}, "mean_energy_eV": {"r²SCAN, whole hole": 538.22, "r²SCAN, half a hole": 538.52, "LAK, whole hole": 538.2}}, {"O": "atom 89", "neighbours_(and_how_many_O_each_metal_has)": "Ga at 1.82 Å (4 O), Ga at 1.84 Å (5 O), In at 2.14 Å (6 O)", "initial-state_shift_in_r²SCAN_eV": -0.26, "cross-section_in_Mb_at_every_0.5_eV_from_528_eV": {"r²SCAN, whole hole": "0.00 0.00 0.00 0.00 0.00 0.01 0.03 0.06 0.14 0.25 0.45 0.73 0.97 1.04 1.19 1.34 0.98 0.54 0.41 0.41 0.47 0.55 0.62 0.66 0.67 0.63 0.61 0.57 0.48 0.44 0.45 0.44 0.40 0.38 0.38 0.37 0.36 0.37 0.37 0.38 0.38"}, "peaks_in_eV_(and_Mb)": {"r²SCAN, whole hole": "535.4 (1.34), 539.9 (0.68)", "r²SCAN, half a hole": "535.6 (1.44), 540.9 (0.80)", "LAK, whole hole": "535.4 (1.29), 539.9 (0.64)"}, "edge_eV": {"r²SCAN, whole hole": 532.49, "r²SCAN, half a hole": 532.48, "LAK, whole hole": 532.46}, "mean_energy_eV": {"r²SCAN, whole hole": 538.89, "r²SCAN, half a hole": 539.2, "LAK, whole hole": 538.83}}, {"O": "atom 80", "neighbours_(and_how_many_O_each_metal_has)": "Ga at 1.97 Å (6 O), In at 2.10 Å (5 O), In at 2.19 Å (6 O), In at 2.29 Å (6 O)", "initial-state_shift_in_r²SCAN_eV": 0.22, "cross-section_in_Mb_at_every_0.5_eV_from_528_eV": {"r²SCAN, whole hole": "0.00 0.00 0.00 0.00 0.00 0.01 0.03 0.09 0.22 0.43 0.67 0.90 1.11 1.03 0.72 0.65 0.65 0.62 0.60 0.57 0.70 0.93 1.02 0.99 0.88 0.66 0.52 0.50 0.48 0.43 0.35 0.29 0.26 0.26 0.29 0.31 0.30 0.30 0.31 0.32 0.31"}, "peaks_in_eV_(and_Mb)": {"r²SCAN, whole hole": "534.1 (1.13), 539.0 (1.02)", "r²SCAN, half a hole": "534.0 (1.15), 539.4 (1.28), 547.0 (0.37)", "LAK, whole hole": "534.2 (1.10), 539.1 (0.95)"}, "edge_eV": {"r²SCAN, whole hole": 532.07, "r²SCAN, half a hole": 531.96, "LAK, whole hole": 532.03}, "mean_energy_eV": {"r²SCAN, whole hole": 538.55, "r²SCAN, half a hole": 538.84, "LAK, whole hole": 538.55}}, {"O": "atom 160", "neighbours_(and_how_many_O_each_metal_has)": "Ga at 1.98 Å (5 O), Ga at 2.03 Å (5 O), In at 2.22 Å (6 O), In at 2.24 Å (6 O)", "initial-state_shift_in_r²SCAN_eV": 0.25, "cross-section_in_Mb_at_every_0.5_eV_from_528_eV": {"r²SCAN, whole hole": "0.00 0.00 0.00 0.00 0.00 0.01 0.03 0.11 0.25 0.43 0.70 1.02 1.18 0.98 0.66 0.63 0.82 0.94 0.79 0.61 0.54 0.54 0.59 0.65 0.65 0.62 0.60 0.58 0.52 0.43 0.40 0.42 0.41 0.41 0.40 0.37 0.32 0.30 0.29 0.30 0.32"}, "peaks_in_eV_(and_Mb)": {"r²SCAN, whole hole": "534.0 (1.18), 536.4 (0.94), 539.7 (0.65)", "r²SCAN, half a hole": "534.0 (1.21), 536.6 (1.18), 540.8 (0.81)", "LAK, whole hole": "533.9 (1.13), 536.3 (0.90), 539.6 (0.64)"}, "edge_eV": {"r²SCAN, whole hole": 532.01, "r²SCAN, half a hole": 531.87, "LAK, whole hole": 532.0}, "mean_energy_eV": {"r²SCAN, whole hole": 538.59, "r²SCAN, half a hole": 538.81, "LAK, whole hole": 538.58}}, {"O": "atom 92", "neighbours_(and_how_many_O_each_metal_has)": "Ga at 1.87 Å (4 O), In at 2.19 Å (6 O), In at 2.33 Å (6 O), In at 2.46 Å (7 O)", "initial-state_shift_in_r²SCAN_eV": 0.1, "cross-section_in_Mb_at_every_0.5_eV_from_528_eV": {"r²SCAN, whole hole": "0.00 0.00 0.00 0.00 0.00 0.01 0.04 0.11 0.25 0.50 0.89 1.21 1.24 0.98 0.70 0.54 0.51 0.54 0.53 0.62 0.89 1.05 1.00 0.81 0.62 0.51 0.49 0.43 0.35 0.31 0.30 0.32 0.31 0.25 0.20 0.19 0.20 0.25 0.32 0.36 0.36"}, "peaks_in_eV_(and_Mb)": {"r²SCAN, whole hole": "533.8 (1.26), 538.6 (1.06)", "r²SCAN, half a hole": "534.0 (1.32), 538.6 (1.27), 543.2 (0.45)", "LAK, whole hole": "533.8 (1.24), 538.6 (1.01)"}, "edge_eV": {"r²SCAN, whole hole": 532.01, "r²SCAN, half a hole": 531.9, "LAK, whole hole": 532.01}, "mean_energy_eV": {"r²SCAN, whole hole": 538.16, "r²SCAN, half a hole": 538.41, "LAK, whole hole": 538.16}}], "mean_spectrum_of_those_atoms": {"cross-section_in_Mb_at_every_0.5_eV_from_528_eV": {"r²SCAN, whole hole": "0.00 0.00 0.00 0.00 0.01 0.02 0.06 0.14 0.27 0.49 0.75 0.96 1.07 0.99 0.79 0.67 0.64 0.65 0.65 0.65 0.69 0.73 0.73 0.70 0.65 0.61 0.58 0.53 0.45 0.40 0.36 0.34 0.33 0.31 0.29 0.29 0.29 0.29 0.31 0.32 0.32", "r²SCAN, half a hole": "0.00 0.00 0.00 0.00 0.02 0.04 0.09 0.17 0.30 0.47 0.68 0.89 1.08 1.05 0.86 0.77 0.77 0.78 0.77 0.78 0.82 0.88 0.89 0.86 0.81 0.79 0.78 0.69 0.59 0.52 0.46 0.43 0.40 0.37 0.35 0.34 0.33 0.34 0.35 0.35 0.36", "LAK, whole hole": "0.00 0.00 0.00 0.00 0.01 0.02 0.06 0.14 0.28 0.50 0.74 0.94 1.04 0.97 0.79 0.67 0.63 0.63 0.61 0.61 0.65 0.69 0.70 0.67 0.62 0.58 0.55 0.52 0.45 0.40 0.36 0.34 0.32 0.31 0.29 0.28 0.28 0.29 0.30 0.31 0.32"}, "peaks_in_eV_(and_Mb)": {"r²SCAN, whole hole": "534.0 (1.07), 538.8 (0.74)", "r²SCAN, half a hole": "534.2 (1.10), 538.8 (0.89)", "LAK, whole hole": "534.0 (1.05), 538.8 (0.70)"}, "edge_eV": {"r²SCAN, whole hole": 531.93, "r²SCAN, half a hole": 531.83, "LAK, whole hole": 531.9}, "mean_energy_eV": {"r²SCAN, whole hole": 538.41, "r²SCAN, half a hole": 538.65, "LAK, whole hole": 538.39}}, "run_times": ["r²SCAN ground state, with core levels and field gradients, in VASP (180 atoms): 654 s on 16 vCPUs (Intel Xeon).", "r²SCAN single point with a core hole, and its absorption at that density, in VASP, 8 runs (180 atoms): 2,237 to 3,609 s each on 16 vCPUs (AMD EPYC, Intel Xeon).", "r²SCAN single point with half a core hole, and its absorption at that density, in VASP, 8 runs (180 atoms): 1,945 to 3,302 s each on 16 vCPUs (AMD EPYC, Intel Xeon).", "LAK single point with a core hole, and its absorption at that density, in VASP, 8 runs (180 atoms): 1,668 to 4,199 s each on 16 vCPUs (AMD EPYC, Intel Xeon).", "LAK ground state, with core levels and field gradients, in VASP (180 atoms): 831 s on 16 vCPUs (Intel Xeon)."]}